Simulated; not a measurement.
{"material": "amorphous Si₅₁Ca₄₉ oxynitride with 26% N", "nominal_atomic_percent": {"Ca": 20.97, "N": 14.87, "O": 42.33, "Si": 21.83}, "how_its_cells_were_made": "The learned potential PET-MAD-S 1.6 cooled 6 melts of about 101 atoms (starting temperature 3800 to 4200 K) at 83 to 93 K/ps, with its pressure corrected to DFT's, to 45% of their starting temperature, and then to 300 K in a few ps. VASP, in r²SCAN+rVV10 without spin, then relaxed each glass's atoms and volume at 0 K. Springs kept the hot anions from pairing. So fast a quench leaves more disorder than a real glass has, and the composition may really crystallise or unmix.", "cell": "Number 6 of 6. One cell's values scatter about the glass's.", "atoms_in_the_cell": {"Ca": 22, "N": 16, "O": 44, "Si": 23}, "structure": {"method": "A learned potential's quench, last relaxed in r²SCAN+rVV10 by our DFT code.", "cubic_cell_side_angstrom": 11.195, "positions_angstrom": {"Ca": [[9.07, 3.64, 5.03], [7.96, 0.5, 6.55], [4.03, 5.02, 5.39], [10.63, 7.64, 9.43], [5.99, 2.05, 8.91], [4.8, 10.04, 7.33], [3.3, 1.69, 6.83], [0.52, 5.28, 7.03], [11.03, 9.26, 2.94], [3.22, 8.04, 1.6], [10.37, 0.9, 1.25], [7.17, 7.55, 6.38], [6.58, 1.67, 2.25], [6.02, 10.07, 10.7], [7.38, 9.88, 3.63], [7.22, 6.42, 2.92], [3.26, 3.79, 0.34], [10.04, 9.09, 6.26], [1.75, 2.38, 3.74], [11.19, 1.76, 7.92], [9.48, 3.9, 1.43], [2.69, 7.12, 9.16]], "N": [[0.47, 9.83, 9.54], [8.91, 9.31, 10.33], [2.13, 0.62, 8.71], [9.73, 5.87, 2.59], [4.01, 9.2, 3.6], [10.09, 0.91, 10.1], [10.59, 2.45, 3.09], [0.02, 5.78, 4.89], [10.05, 4.1, 10.15], [2.88, 0.15, 5.21], [10.46, 7.81, 0.81], [2.57, 9.09, 7.55], [3.82, 2.78, 9.08], [0.5, 10.9, 6.86], [5.49, 0.45, 4.08], [2.62, 7.07, 5.19]], "O": [[0.49, 7.57, 7.11], [4.46, 2.84, 5.22], [3.06, 1.47, 0.12], [1.78, 8.08, 11.01], [5.95, 6.31, 9.68], [1.63, 3.79, 9.95], [9.94, 3.82, 7.33], [9.2, 10.4, 8.18], [0.49, 5.22, 0.73], [3.06, 5.24, 7.9], [7.16, 2.35, 5.0], [8.38, 1.99, 0.65], [9.68, 8.08, 4.24], [1.17, 6.92, 2.66], [9.74, 1.43, 5.55], [3.63, 5.9, 10.93], [9.25, 11.19, 3.2], [5.81, 5.86, 1.13], [5.21, 0.13, 1.15], [4.93, 8.15, 0.11], [8.82, 7.88, 7.95], [5.09, 6.64, 4.01], [0.43, 0.21, 4.14], [7.81, 9.64, 5.75], [1.67, 3.21, 7.32], [0.44, 10.32, 1.04], [7.33, 4.13, 2.34], [8.27, 2.57, 8.95], [0.69, 5.95, 9.27], [7.28, 0.56, 9.95], [2.33, 4.69, 3.86], [3.1, 0.54, 2.62], [8.38, 5.95, 4.95], [5.66, 1.1, 6.79], [8.06, 5.18, 8.57], [7.8, 8.5, 1.65], [2.88, 10.17, 0.39], [4.64, 0.24, 9.44], [7.22, 4.36, 10.86], [5.02, 8.2, 6.06], [5.26, 3.18, 1.05], [6.61, 9.25, 8.54], [1.11, 9.15, 5.06], [8.31, 6.8, 10.77]], "Si": [[10.18, 1.1, 4.03], [6.38, 4.3, 1.08], [10.06, 10.51, 9.67], [9.8, 6.45, 4.21], [8.51, 1.52, 10.28], [2.61, 3.82, 8.54], [7.44, 5.72, 9.96], [8.85, 8.14, 0.48], [5.06, 6.61, 11.03], [1.49, 6.07, 4.14], [4.23, 7.89, 4.66], [3.94, 10.89, 3.93], [11.0, 6.47, 1.66], [3.62, 0.26, 1.09], [3.35, 1.2, 9.65], [8.19, 9.14, 8.73], [0.35, 4.78, 10.32], [9.17, 3.96, 8.74], [1.31, 10.77, 5.4], [1.51, 10.35, 8.14], [5.68, 1.73, 5.21], [1.77, 8.18, 6.3], [1.33, 9.62, 11.09]]}}, "density": {"method": "The volume that VASP's r²SCAN+rVV10 gave after the learned potential's quench.", "known_error": "It was 4% from the measured density (root mean square) in 45 oxide glasses and dense films.", "g_per_cm3": 2.91}, "thermal_conductivity": {"method": "Calculated by the harmonic theory of Allen and Feldman, in r²SCAN+rVV10 without spin, by our plane-wave PAW DFT code. That relaxed the cell's atoms again at its volume, to 0.003 eV/Å, and found its force constants by perturbation theory, at 500 eV and Γ. They were interpolated to 4×4×4 wavevectors, with the long-ranged forces of the Born charges. A mode's diffusivity sums its couplings to the others by the heat flux, and we gave that sum's delta function a Gaussian's standard deviation of 1.2 meV, which is four spacings of the lower half of the modes. The modes have Bose–Einstein statistics, and the structure is frozen at every temperature. Anharmonicity, the long free paths of sound waves, any electrons' heat and a film's interfaces are left out.", "known_error": "It usually reads low, and it failed its check on films. For about 55 bulk oxide glasses at room temperature, it gave a median 0.8 of the measured value, and 0.65 to 1.1 for eight in ten. About a quarter of those were measured as diffusivities, which we multiplied by our own heat capacities. For 19 oxide and nitride films the median was 0.8 too, but that range was 0.5 to 1.6, and it predicted the changes between one laboratory's films no better than assuming none. In–Zn and In–Ga–Zn oxides read 0.45 to 0.75, and no oxide of Hf or Zr could be checked. Other temperatures are nearly unchecked, and the cold values can be much lower still, as Si₃N₄'s was at 100 K.", "at_300_k_w_per_m_k": 0.866, "along_x_y_and_z_at_300_k_w_per_m_k": [0.862, 0.889, 0.846], "by_temperature_w_per_m_k": {"100 K": 0.459, "150 K": 0.629, "200 K": 0.738, "250 K": 0.813, "300 K": 0.866, "400 K": 0.934, "500 K": 0.974, "600 K": 1.0}}, "dielectric_response": {"method": "Perturbation theory in r²SCAN+rVV10 by our DFT code, on a shifted 2×2×2 mesh, with the ions' part from the harmonic modes at Γ. One soft mode can dominate that part in a cell.", "known_error": "These weren't themselves checked against measurements. In 356 oxide cells both constants were a median 2% above those of a method in VASP, whose static constant erred by about 25% against measured oxides. That one was 1.6 to 1.8 times too high for five of nine films with much La or Zr, and only 0.4 to 0.6 of the four highest measured constants, those of Nb₂O₅, SrTa₂O₆, LaLuO₃ and a bismuth borate.", "electronic_dielectric_constant": 3.13, "static_dielectric_constant": 11.6, "mean_born_charges_e": {"Ca": 2.36, "N": -2.25, "O": -1.92, "Si": 2.97}}, "run_times": ["r²SCAN+rVV10 relaxation, perturbation theory with a field and Allen–Feldman sums in our DFT code (105 atoms): 534 s on 16 vCPUs (AMD EPYC)."]}